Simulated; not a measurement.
{"formula": "Zr4Ga2CN", "space_group": "P-3m1", "property": "optical response and colour of a metal", "method": {"name": "r²SCAN", "program": "dft", "known_error": "In our tests on 21 metals, its reflectance near 633 nm missed the measured one by 4 percentage points in the median, but by 19 to 28 in copper, TiN and AuAl₂, and in an earlier test by 38 in VN."}, "notes": ["The spectrum is that of independent particles, without local fields or spin–orbit coupling. The free electrons' damping isn't calculated, but taken as 0.1 eV. The transitions between bands are smeared by 0.1 eV, and their lifetimes, which would smooth peaks and dips, are left out.", "A reflectance is a flat surface's at normal incidence, and the colour is that of its mirror reflection in daylight. They and ε are means over polarisations. The film is free-standing and has that mean ε, and the sunlight is AM1.5G. The sphere is far smaller than the wavelength, and a value for a range is a mean over photon energy.", "The lowest plasmon is taken as the first energy at which ε₁ rises through zero with an ε₂ under 2, or under 5 if that zero is sharp. The strongest peak of energy loss can lie far higher. Over 8 eV ε₁ often grazes zero, so the plasmon can be many eV wide, and another zero could have counted. Its energy hasn't been tested against measurement."], "values": {"unscreened_plasma_energy_of_free_electrons_eV": 3.54, "least_unscreened_plasma_energy_over_polarisations_eV": 2.79, "polarisation_of_plasmon_and_onset": "across c", "lowest_plasmon_eV": 15.72, "interband_onset_eV": null, "reflectance_percent": {"450 nm": 51, "550 nm": 52, "633 nm": 53, "650 nm": 53}, "permittivity_at_633_nm": {"ε1": 3.0, "ε2": 22}, "interband_ε2": {"0.5 eV": 29, "0.75 eV": 29, "1 eV": 30, "1.25 eV": 25, "1.5 eV": 23, "2 eV": 21, "3 eV": 12, "5 eV": 8.4}, "colour_CIELAB": {"L*": 77, "a*": 0, "b*": 0, "C*": 1}, "sunlight_absorbed_by_an_opaque_piece_percent": 46, "daylight_through_a_10_nm_film_percent": 22, "width_of_hyperbolic_range_eV": 0.0, "absorption_of_a_small_sphere_in_water_um2_per_um3": {"400 to 700 nm": 15, "700 to 1350 nm": 5.1}, "mean_interband_ε2_from_800_to_2500_nm": 28}, "structure": {"cell": {"a": 3.308, "c": 13.979}, "sites": [["Zr", "2d", "1/3", "2/3", 0.0907], ["Zr", "2d", "1/3", "2/3", 0.4114], ["Ga", "2d", "1/3", "2/3", 0.7477], ["C", "1a", 0, 0, 0], ["N", "1b", 0, 0, 0.5]], "relaxed_in": "r²SCAN", "starting_structure": "a calculated one from the Open Quantum Materials Database"}, "ground_state": {"method": "r²SCAN", "program": "dft", "energy_above_hull_meV_per_atom": 78, "magnetic_order": "none"}, "notes_on_the_results": {"notes": ["The free electrons' plasma energy is 3.54 eV (3.9 across c and 2.8 along c). The plasmon is given for light polarised across c, where the crystal conducts best. That polarisation's ε₁ first rises through zero at 0.67 eV, but with an ε₂ of 32 that is too damped to count as a plasmon. The lowest zero that is sharp, or has little loss, is the plasmon at 15.72 eV.", "Up to 8 eV, the mean ε₂ of the transitions between bands has a local peak of 9.9 at 5.4 eV. For light polarised across c, the ε₂ of the transitions between bands is already over 1 at 0.3 eV, the lowest energy that is looked at, so no onset is given. A clear window, in which it stays under 1 just above the plasmon, is looked for only where the plasmon lies under 5 eV.", "At 633 nm, depending on the polarisation, it reflects 54% across c and 51% along c, a contrast of 3 points.", "The absorption of a small sphere of it in water has no strong, clear peak between 0.5 and 5 eV, but rises to 43 μm² per μm³ by 5 eV. The sphere's plasmon needs ε₁ near −3.5 and a small ε₂.", "From 2.42 eV to 4.53 eV, ε₁ is negative for one polarisation and positive for another, and that is the widest of several such stretches. But to count as hyperbolic it has to be larger in size than ε₂ in both, and no such range is 0.05 eV wide. Within that stretch it comes nearest at 4.12 eV, where ε is −1.1 + 8.9i across c and 0.96 + 7.9i along c."]}, "run_times": {"this_property": ["r²SCAN single point with independent-particle optics (8 atoms, 676 k-points, 103 bands, k·p interpolation between the k-points): 1.9 min on 4 vCPUs (Intel Xeon)."]}}